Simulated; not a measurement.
{"formula": "LuFe6Sn6", "space_group": "P6/mmm", "property": "Mössbauer parameters", "of": {"nucleus": "119Sn"}, "method": {"name": "r²SCAN", "program": "dft", "known_error": "In our tests its isomer shifts missed 27 measured ones by 0.12 mm/s on average, and its splittings were typically a quarter off, and too large for tin(II)."}, "notes": ["The parameters are for atoms at rest. Velocities are for the γ ray of 23.87 keV. The splitting has the sign of eQVzz, for the excited level's tabulated quadrupole moment Q of −132 mb (Stone, IAEA, INDC(NDS)-0833, 2021). A site's number counts its element's sites in the structure's order.", "The hyperfine field rests on the calculated magnetic order, leaves out its orbital and dipolar parts, and isn't given as a value. At Sb in Pd₂MnSb it was 15% too large (Phys. Rev. C 13, OSTI 7362589).", "The isomer shift is against CaSnO₃ or SnO₂, from the density at the nucleus by a straight line that is fitted to the measured shifts of 27 sites. How well it ranks similar crystals hasn't been tested.", "Spin–orbit coupling is left out, which can move the gradients at and beside Lu and Sn. In our tests it moved some heavy elements' by next to nothing, and Bi's in Bi₂Se₃ by over half.", "The gradients are those of the magnetic state, whose order, uneven filling of the orbitals or slight distortion can give a site a gradient or an asymmetry that the structure's symmetry forbids.", "The remaining notes are on the crystal's structure and ground state.", "r²SCAN puts the magnetic metals Cr, Fe and Co too low in energy beside many of their compounds, so one that has been made can seem unstable, most of all where that element is among its competing phases. r²SCAN puts grey tin, the reference for Sn, about 0.1 eV per atom too far below white tin, the metal (against the real difference in Mehl et al., arXiv:2010.07168). So a metal's formation energy can be about 0.1 eV too high for each Sn atom, as our fit to measured intermetallics also finds, with a wide scatter. That changes its energy above the hull only where elemental Sn is a competing phase.", "r²SCAN can give a metal moments that are too large, or that the real one lacks, and can choose the wrong order."], "values": {"sites": {"Sn1": {"isomer_shift_mm_per_s": 1.6, "quadrupole_splitting_mm_per_s": 1.14, "Vzz_1e21_V_per_m2": -13.8, "asymmetry": 0, "Vzz_axis": "along c", "contact_hyperfine_field_T": null}, "Sn2": {"isomer_shift_mm_per_s": 1.86, "quadrupole_splitting_mm_per_s": 1.73, "Vzz_1e21_V_per_m2": -20.8, "asymmetry": 0, "Vzz_axis": "along c", "contact_hyperfine_field_T": null}, "Sn3": {"isomer_shift_mm_per_s": 1.81, "quadrupole_splitting_mm_per_s": 0.31, "Vzz_1e21_V_per_m2": -3.68, "asymmetry": 0, "Vzz_axis": "along c (along its bonds to Lu and Sn)", "contact_hyperfine_field_T": null}}, "mean_isomer_shift_mm_per_s": 1.76}, "structure": {"cell": {"a": 5.395, "c": 8.932}, "sites": [["Lu", "1a", 0, 0, 0], ["Fe", "6i", 0.5, 0, 0.2468], ["Sn", "2c", "1/3", "2/3", 0], ["Sn", "2d", "1/3", "2/3", 0.5], ["Sn", "2e", 0, 0, 0.3347]], "relaxed_in": "r²SCAN", "starting_structure": "a calculated one from the Materials Project"}, "ground_state": {"method": "r²SCAN", "program": "dft", "energy_above_hull_meV_per_atom": 59, "magnetic_order": "antiferromagnetic"}, "notes_on_the_results": {"notes": ["At Sn1 the calculation gives a contact hyperfine field of zero.", "At Sn2 the calculation gives a contact hyperfine field of zero.", "At Sn3 the calculation gives a contact hyperfine field of size 53.0 T.", "By Löwdin's projections, Sn1's valence shell holds 1.34 s and 3.13 p electrons, of which the p orbital along the axis of Vzz holds 1.18 electrons, and the two across it 0.98 each on average; Sn2's valence shell holds 1.48 s and 2.86 p electrons, of which the p orbital along the axis of Vzz holds 1.17 electrons, and the two across it 0.84 each on average; Sn3's valence shell holds 1.46 s and 3.03 p electrons, of which the p orbital along the axis of Vzz holds 1.00 electrons, and the two across it 1.01 each on average. These counts move charge from anions to cations, so they compare only between sites with like neighbours, and to about 0.03 electron. In our tests such counts followed large changes of a gradient, but not always those of about 10%. In a few test crystals an s electron was worth about +3.6 mm/s of shift, and a p electron −0.4."]}, "run_times": {"this_property": ["r²SCAN single point with electric field gradients, 2 runs (13 atoms, spin-polarised): 50 s (486 k-points) and 85 s (1,008 k-points) on 16 vCPUs (AMD EPYC).", "r²SCAN single point (13 atoms, 486 k-points, spin-polarised): 78 s on 16 vCPUs (AMD EPYC).", "Together these used 57 vCPU-minutes."]}}